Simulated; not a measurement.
{"formula": "BaZrN2", "space_group": "P4/nmm", "property": "point defect", "of": {"defect": "interstitial Ba"}, "method": {"name": "r²SCAN supercell at one k-point, searched from several starting structures in PBEsol, relaxed in VASP, given its energies by single points in our DFT code, corrected for its size, and set against HSE06's band edges", "program": "VASP 6.6.1 for the supercells' structures, with our DFT code for their energies, our DFT code for the band edges and the permittivity, and pydefect 0.10.1 for the correction", "known_error": "This sort of defect wasn't checked systematically, but donors' levels deeper than 0.1 eV were 0.4 eV from measured ones on average, and anion vacancies' 0.6 eV; formation energies were 0.5 eV off for Schottky and Frenkel pairs, nearly all in halides, and a like calculation of neutral oxygen vacancies was 0.8 eV off. All those tests but the oxygen vacancies' had VASP's energies for the supercells, and not our DFT code's. The cells weren't relaxed again in our DFT code, which would usually change the energies only slightly."}, "notes": ["Charges from +2 to 0 were calculated, in a supercell of 64 atoms whose images lie 11.8 Å apart. There, at one mean-value k-point, away from Γ, VASP relaxed six defect structures with PBEsol, and then, with r²SCAN, the best at each charge that the defect held. A relaxation stops, often at its first step in the second functional, once it is predicted to gain under 4 meV more in the first or 8 meV in the second, and that gain is counted. One that runs out of steps may have up to 50 meV left. The size correction (after Kumagai and Oba) uses a static permittivity of 22 to 34 by axis.", "Only its likeliest places were calculated, so a lower one may have been missed. Only the nearest neighbours are listed, so longer bonds may be left out.", "The remaining notes are on the crystal's structure and ground state.", "The gap in r²SCAN is typically 20 to 30% too narrow, by our tests."], "caution": "Some of these results are doubtful; see the notes after them.", "values": {"host_band_gap_eV": 2.07, "stable_charges": [2, 1, 0], "further_charges_may_be_stable": true, "transition_levels": [{"charges": "+2/+1", "above_valence_band_eV": 2.05, "below_conduction_band_eV": 0.02, "kind": "shallow donor"}, {"charges": "+1/0", "above_valence_band_eV": 2.06, "below_conduction_band_eV": 0.0, "kind": "shallow donor"}], "formation_energy_with_fermi_level_at_valence_band_top_eV": {"+2": -0.49, "+1": 1.56, "0": 3.62}, "formation_energy_with_fermi_level_in_mid_gap_eV": 1.58, "growth_for_these_energies": {"favours_the_defect": "most", "chemical_potentials_from_elements_at_0_K_eV": {"Ba": 0.0}, "in_equilibrium_with": ["elemental Ba"]}, "opposite_growth": {"chemical_potentials_from_elements_at_0_K_eV": {"Ba": -1.2}, "in_equilibrium_with": ["N₂ gas at 1000 K and 1 bar", "solid ZrN from our own calculations"], "adds_to_formation_energy_eV": 1.2}}, "structure": {"origin_choice": 2, "cell": {"a": 4.17, "c": 8.404}, "sites": [["Ba", "2c", 0.25, 0.25, 0.3481], ["Zr", "2c", 0.25, 0.25, 0.9124], ["N", "2a", 0.75, 0.25, 0], ["N", "2c", 0.25, 0.25, 0.6755]], "relaxed_in": "r²SCAN", "starting_structure": "a calculated one from the Materials Project"}, "ground_state": {"method": "r²SCAN", "program": "our DFT code", "energy_above_hull_meV_per_atom": 0, "magnetic_order": "none"}, "notes_on_the_results": {"notes": ["Aligned by the mean electrostatic potential, HSE06's valence-band top lies 0.48 eV below r²SCAN's, and its conduction-band bottom 0.15 eV above r²SCAN's, whose gap is 1.43 eV with the supercell's settings. Unless it is said below, a deep level stays put while those edges move, so its depth changes by that edge's shift.", "The formation energies and levels are from single points in our DFT code with r²SCAN, at the same k-point, on the structures that VASP relaxed: the perfect cell's and the defect's at a charge of +2. The elements' energies are our DFT code's too, as the chemical potentials are. The structures, the spins, the orbitals that decide which states count and the band masses are VASP's. So are r²SCAN's own gap and band edges above.", "The level (+2/+1) is shallow: no deeper state of its electron was found by a search that began in PBEsol, and a hydrogen-like model with a calculated band mass of 0.33 free-electron masses binds it by roughly 0.021 eV. The level (+1/0) is shallow: no deeper state of its electron was found by a search that began in PBEsol, and a hydrogen-like model with a calculated band mass of 0.33 free-electron masses binds it by under 0.01 eV.", "At a charge of +2, it has 4 N at 2.58 Å and 4 Ba at 3.05 Å.", "No run was made at a negative charge, since the search stops where PBEsol shows no level of the defect's own for more electrons, so such a state isn't ruled out.", "N₂ is taken as no richer than at 1000 K and 1 bar, and all else is at 0 K. With the Fermi level less than 0.24 eV above the valence-band top its energy is below zero, so it would form until it had pushed the Fermi level back.", "The remaining notes are on the crystal's structure and ground state.", "Learned potentials relaxed some other structures of this formula and put them higher, and DFT didn't calculate them, so one may still be lower."]}, "run_times": {"this_property": ["Our DFT code, r²SCAN single point, 3 runs: from 3 s (8 atoms, 64 k-points) to 53 s (65 atoms, 1 k-point, charged cell) on 4 vCPUs (Intel Xeon), summing to 88 s.", "Our DFT code, HSE06 single point with band energies (8 atoms, 128 k-points, bands at 1 k-point): 24 s on 16 vCPUs (AMD EPYC).", "Our DFT code, r²SCAN single point with band energies (8 atoms, 128 k-points, bands at 4 k-points): 4 s on 4 vCPUs (Intel Xeon 6975P-C).", "Our DFT code, r²SCAN DFPT Γ-point phonons, permittivity and Born charges with their ground state (8 atoms, 144 k-points, further k-points of its own for the field's response): 68 s on 4 vCPUs (Intel Xeon 6975P-C).", "pydefect, finite-size charge corrections, 5 runs: 2 s each on 4 vCPUs, summing to 10 s.", "Its runs, timed or not, include those on the perfect crystal, and any on an element, but not those behind its hull of competing phases."]}}